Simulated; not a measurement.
{"formula": "ZrTi2Nb", "space_group": "P4/mmm", "property": "orbital make-up of the electronic states", "method": {"name": "r²SCAN, with Löwdin's projections of the states", "program": "our DFT code", "known_error": "In our tests on 61 crystals, our DFT code and VASP agreed within 0.05 eV on a centre and 1 point on a share nine times in ten, but another choice of orbitals often changes a share by 10 to 60% of itself, and typically moves a centre by 0.1 eV, or by 0.3 for an early metal's d and 0.7 for a metal's p."}, "notes": ["Our DFT code projects the states on free atoms' orbitals, made orthogonal by Löwdin's method, and our own script averages over energy, so counts and shares are approximate.", "A shell's centre is the mean energy of the middle 80% of its filled states, over all its element's atoms, and its marks are the means around their 10% and 90% points. Its count includes its share of the bonds, so a formally empty shell has one too.", "Energies are from the Fermi level, and states are counted down to −17 eV. A shell may have gaps between its marks, so its centre is a mean and needn't be a level. Weight in a distant band can pull a mark far out, and the centre too.", "Densities of states are of both spins, and are converged to about 5%, except beside narrow peaks and in dips. Those at the Fermi level are averaged over about 0.1 eV, so beside a steep edge they take in its tail.", "The rest of the states lies in shells that aren't named, such as most elements' outer s, or in no orbital, as between the atoms. Most metals' empty p shells aren't projected on, so their neighbours' counts and shares take in part of that weight.", "The remaining notes are on the crystal's structure and ground state.", "r²SCAN can give a metal moments that are too large, or that the real one lacks, and can choose the wrong order."], "values": {"filled_shells": {"Zr 4d": {"electrons_per_atom": 3.2, "centre_eV": -1.36, "lower_mark_eV": -2.7, "upper_mark_eV": -0.3}, "Ti 3d": {"electrons_per_atom": 2.8, "centre_eV": -1.16, "lower_mark_eV": -2.5, "upper_mark_eV": -0.3}, "Nb 4d": {"electrons_per_atom": 4.5, "centre_eV": -1.54, "lower_mark_eV": -2.8, "upper_mark_eV": -0.5}}, "states_at_the_fermi_level_per_eV_per_atom": 0.97, "mean_states_per_eV_per_atom_in_ranges_from_the_fermi_level": {"−1.5 to 0 eV": 1.47, "−0.3 to 0 eV": 1.11, "0 to 0.3 eV": 1.02, "0 to 1.5 eV": 1.03}, "shares_at_the_fermi_level_percent": {"Ti 3d": 45, "Zr 4d": 21, "Nb 4d": 13, "the rest": 21}, "states_at_the_fermi_level_per_eV_per_atom_of_its_element": {"Zr 4d": 0.8, "Ti 3d": 0.88, "Nb 4d": 0.49}}, "structure": {"cell": {"a": 3.378, "c": 6.767}, "sites": [["Zr", "1a", 0, 0, 0], ["Ti", "2h", 0.5, 0.5, 0.2787], ["Nb", "1b", 0, 0, 0.5]], "relaxed_in": "r²SCAN", "starting_structure": "a calculated one from the Alexandria database"}, "ground_state": {"method": "r²SCAN", "program": "our DFT code", "energy_above_hull_meV_per_atom": 39, "magnetic_order": "antiferromagnetic"}, "notes_on_the_results": {"notes": ["Within 1.5 eV of the Fermi level the density of states, per eV and atom and averaged over about 0.1 eV, is highest (2.02) at −1.00 eV. It stays above half of that from −1.43 to −0.08 eV. Within 1.5 eV of the Fermi level it is lowest (0.51) at the upper end of that range."]}, "run_times": {"this_property": ["Our DFT code, r²SCAN single point with density of states (8 atoms, 384 k-points, 1,960-point k-mesh for the density of states, spin-polarised): 24 s on 16 vCPUs (AMD EPYC)."]}}